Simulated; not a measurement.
{"formula": "Li4Y3MnSe8", "space_group": "R-3m", "property": "band gap", "method": {"name": "HSE06, without phonons or spin–orbit coupling", "program": "dft", "known_error": "In our tests HSE06 and r²SCAN disagreed on which magnets are half-metals, as on Co₂MnSi and Co₂FeSi, and we have no test of one spin's gap against measurement."}, "notes": ["HSE06 exaggerates a metal's splitting of the spins, and can make a half-metal of one that really has no such gap, or no moments.", "The calculation keeps the crystal's symmetry, so it could miss a gap that needs orbitals or charges to order, or atoms to pair.", "The remaining notes are on the crystal's structure and ground state.", "Without a U, r²SCAN can turn an insulating sulfide or selenide with moments into a metal, as r²SCAN did GaV₄S₈ in our tests, though most such metals had no gap in HSE06 either.", "r²SCAN can give a metal moments that are too large, or that the real one lacks, and can choose the wrong order."], "caution": "The crystal's structure or ground state is in some doubt; see the notes after the results.", "structure": {"cell": {"a": 7.978, "c": 19.315}, "sites": [["Li", "3a", 0, 0, 0], ["Li", "9e", 0.5, 0, 0], ["Y", "9d", 0.5, 0, 0.5], ["Mn", "3b", 0, 0, 0.5], ["Se", "6c", 0, 0, 0.2515], ["Se", "18h", 0.158, 0.842, 0.5823]], "relaxed_in": "r²SCAN", "starting_structure": "a calculated one from the Alexandria database"}, "values": {"band_gap_eV": 0.0, "gap_of_one_spin_eV": 2.43}, "ground_state": {"method": "r²SCAN", "program": "dft", "energy_above_hull_meV_per_atom": 36, "band_gap_eV": 0.0, "magnetic_order": "ferromagnetic"}, "notes_on_the_results": {"notes": ["It is a half-metal in HSE06: the minority spin has a gap of 2.43 eV, with the Fermi level about 0.3 eV above the gap's lower edge.", "In r²SCAN it is a half-metal too.", "The remaining notes are on the crystal's structure and ground state.", "The Mn ions lie on a symmetry axis and, by a rough count from the net moment, may have their d level partly filled. Uniform strains that split it led to no clearly lower state, but no run started from a Jahn–Teller distortion that alternates from ion to ion. So r²SCAN could have missed a gap that needs such a distortion, or an order of the orbitals or charges.", "The ground state's Fermi level lies about 0.5 eV below a gap of about 1.1 eV, with 1 hole between them for every 16 atoms."]}, "run_times": {"this_property": ["HSE06 single point with band energies (16 atoms, 50 k-points, bands at 4 k-points, spin-polarised): 2.5 min on 16 vCPUs (Intel Xeon).", "HSE06 single point with band energies (16 atoms, 50 k-points, bands at 4 k-points, spin-polarised): 2.0 min on 32 vCPUs (Intel Xeon).", "PBEsol+U single point, 2 runs (16 atoms, 2×2×2 k-mesh, spin-polarised): 14 to 15 s each on 4 vCPUs (Intel Xeon).", "PBEsol+U search for the lowest filling of the orbitals (16 atoms, 2×2×2 k-mesh, spin-polarised, light settings): 15 s on 4 vCPUs (Intel Xeon).", "Together these used 1.8 vCPU-hours."]}}